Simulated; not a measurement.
{"formula": "CaLaAl3O7", "space_group": "Cmm2", "property": "second-order optical susceptibility", "method": {"name": "r²SCAN perturbation theory to third order, for the electrons at low frequency with the ions held", "program": "The DFT code, with our own scripts for the figures over directions", "known_error": "In our tests on 17 crystals with gaps over 1.5 eV in r²SCAN, a main entry was typically 15% from the one measured with infrared light and at worst 3 times it, in NaNO₂, and small entries were far rougher."}, "notes": ["The response has local fields but no excitons, and keeps r²SCAN's own gap, which is about 5.1 eV on its k-mesh, though a mesh can miss the band edges.", "d is half of χ⁽²⁾, in Voigt's notation with x, y and z along a, b and c. Symmetry, and Kleinman's at low frequency, gives the entries that aren't listed, and all change sign in the inverted crystal.", "A powder's d is Kurtz and Perry's root mean square over orientations, which ignores phase matching. The largest d is a size, without its sign.", "Miller's ratio is the powder's d over the cube of the mean linear susceptibility.", "The remaining notes are on the crystal's structure and ground state.", "The gap in r²SCAN is typically 20 to 30% too narrow, by our tests."], "values": {"powder_d_pm_per_V": 0.16, "largest_d_with_pump_and_harmonic_polarised_alike_pm_per_V": 0.23, "light_polarised_for_that_d": "at θ = 57° from z and φ = 90° from x", "d_pm_per_V": {"d32": -0.21, "d31": 0.17, "d33": 0.09}, "refractive_indices_for_light_polarised": {"along a": 1.753, "along b": 1.791, "along c": 1.767}, "miller_ratio_pm_per_V": 0.017}, "structure": {"cell": {"a": 10.894, "b": 11.169, "c": 5.151}, "sites": [["Ca", "4d", 0.1588, 0, 0], ["La", "4e", 0, 0.3353, 0.0237], ["Al", "4c", 0.25, 0.25, 0.5251], ["Al", "4d", 0.3523, 0, 0.5559], ["Al", "4e", 0, 0.1396, 0.4767], ["O", "2a", 0, 0, 0.3288], ["O", "2b", 0, 0.5, 0.6917], ["O", "4d", 0.3586, 0, 0.2191], ["O", "4e", 0, 0.1406, 0.813], ["O", "8f", 0.1238, 0.2151, 0.3284], ["O", "8f", 0.2126, 0.3755, 0.7154]], "relaxed_in": "r²SCAN", "starting_structure": "a calculated one from the Alexandria database"}, "ground_state": {"method": "r²SCAN", "program": "dft", "energy_above_hull_meV_per_atom": 13, "magnetic_order": "none"}, "run_times": {"this_property": ["r²SCAN DFPT Raman tensors and χ⁽²⁾ with their ground state (24 atoms, 12 k-points, 36-point k-mesh for the density and further k-points of its own for the field's response): 37 s on 16 vCPUs (AMD EPYC)."]}}